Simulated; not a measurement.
{"formula": "Cr5Mn4", "space_group": "I4/mmm", "property": "relaxed structure and formation energy", "method": {"name": "r²SCAN", "program": "dft", "known_error": "On magnetic metals in our tests, it missed measured formation enthalpies by 0.08 eV per atom and volumes by 2% on average. Its competing phases and elements may have used any of our builds. Put on one zero, their energies agreed within 0.13 meV per atom in nine of ten, but about one magnetic run in fifty ended in another state."}, "notes": ["A learned potential took the relaxation's first steps, and DFT finished it. No distortion of lower symmetry was looked for, except any that an order of spins or orbitals brings, so the crystal may be unstable against one.", "The hull is built from a list of measured and predicted phases of these elements, in the same method. Most of those were relaxed by a learned potential and then loosely by DFT, which in a few left the potential's cell as it was.", "In our tests the cohesive energies of 22 transition metals missed by 0.4 eV per atom on average, and a compound carries its elements' errors in proportion.", "The states at the Fermi level are averaged over about 0.1 eV.", "A label such as Cr1 counts that element's sites, in the structure's order.", "The formation energy is relative to antiferromagnetic bcc Cr and antiferromagnetic δ-Mn (lower in r²SCAN than its usual form).", "Our list of phases has no other structure of this formula, so none was compared.", "r²SCAN puts the magnetic metals Cr, Fe and Co too low in energy beside many of their compounds, so one that has been made can seem unstable, most of all where that element is among its competing phases. In our tests, the formation energies of CoSb, Co₂P, Zr₂Co, HfCo₂, FeGe, FeSi and Cr₃Si lay about 0.1 to 0.2 eV per atom above measured ones, but those of Pt's alloys with Cr or Fe (CrPt₃, FePt, FePt₃ and Fe₃Pt) lay about as far below.", "r²SCAN can give a metal moments that are too large, or that the real one lacks, and can choose the wrong order.", "r²SCAN's large moments on Cr or Mn made several metals' volumes over 5% too large in our tests."], "structure": {"cell": {"a": 9.209, "c": 2.983}, "sites": [["Cr", "2a", 0, 0, 0], ["Cr", "8h", 0.3339, 0.3339, 0], ["Mn", "8i", 0.3292, 0, 0]], "relaxed_in": "r²SCAN", "before_relaxation": {"source": "a calculated one from the Alexandria database", "space_group": "I4/mmm", "cell": {"a": 8.477, "c": 2.835}, "sites": [["Cr", "2a", 0, 0, 0], ["Cr", "8h", 0.3319, 0.3319, 0], ["Mn", "8i", 0.3316, 0, 0]]}}, "values": {"formation_energy_eV_per_atom": 0.041, "energy_above_hull_meV_per_atom": 41, "cohesive_energy_eV_per_atom": 3.33, "band_gap_eV": 0.0, "states_at_fermi_level_per_eV_per_atom": 0.65, "unenhanced_sommerfeld_coefficient_mJ_per_K2_per_mol_of_atoms": 1.52, "density_g_per_cm3": 6.3, "volume_Å3_per_atom": 14.06, "magnetic_order": "antiferromagnetic", "kind_of_order_is_decided_in_this_method": true, "net_moment_μB_per_formula_unit": 0.0, "dimensions_of_bonding": 3, "is_polar": false, "nearest_neighbours_Å": {"Cr–Mn": 2.61, "Cr–Cr": 2.63}, "neighbours": {"Cr1": "10 Cr (8 at 2.63 and 2 at 2.98 Å) and 4 Mn at 3.03 Å", "Cr2": "6 Mn (4 at 2.61 and 2 at 3.08 Å) and 8 Cr (4 at 2.63 to 2.65 and 4 at 2.98 to 3.06 Å)", "Mn": "7 Cr (4 at 2.61, 1 at 3.03 and 2 at 3.08 Å) and 7 Mn (4 at 2.68, 2 at 2.98 and 1 at 3.15 Å)"}, "lowest_mixture_of_other_formulas": [{"formula": "Cr", "share_of_atoms": 0.556}, {"formula": "Mn", "share_of_atoms": 0.444}], "energy_above_that_mixture_meV_per_atom": 41}, "run_times": {"relaxation_and_ground_state": ["The learned potential PET-OMat, first guess at the structure, which DFT may not use (9 atoms): 9 s on 4 vCPUs (AMD EPYC).", "r²SCAN single point, 2 runs (9 atoms, spin-polarised): 27 s (96 k-points) and 76 s (648 k-points, light settings) on 4 vCPUs (AMD EPYC).", "r²SCAN relaxation, 5 runs (spin-polarised): from 8 s (9 atoms, 375 k-points, 2 steps) to 37 s (9 atoms, 375 k-points, 15 steps) on 16 vCPUs (AMD EPYC), summing to 1.7 min.", "r²SCAN single point, 39 runs (spin-polarised): from 16 s to 63 s (both of those: 9 atoms, 375 k-points, light settings) on 4 vCPUs, summing to 22 min.", "r²SCAN single point, 23 runs (spin-polarised): from 9 s (9 atoms, 375 k-points, light settings) to 34 s (18 atoms, 324 k-points, light settings) on 16 vCPUs, summing to 6.3 min.", "r²SCAN single point with band energies (18 atoms, 352 k-points, bands at 114 k-points, spin-polarised): 19 s on 16 vCPUs (AMD EPYC).", "Together these used 3.8 vCPU-hours."]}}